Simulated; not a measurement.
{"formula": "GaCr3S6", "space_group": "P3m1", "property": "magnetic moments under pressure", "method": {"name": "r²SCAN, from cells of slightly less and more volume with the shape and atoms relaxed, at 0 K", "program": "dft", "known_error": "In our tests of r²SCAN on three strongly magnetic metals, the net moment's fall with pressure was within 12% of the measured one in two of them, but three times too small in YFe₂, and in 29 crystals whose d ln m/d ln V was 1 or more, another meta-GGA found no magnetic order in half, and typically differed by a factor of two in the rest."}, "notes": ["The remaining notes are on the crystal's structure and ground state.", "r²SCAN can give a metal moments that are too large, or that the real one lacks, and can choose the wrong order."], "caution": "The crystal's structure or ground state is in some doubt; see the notes after the results.", "structure": {"cell": {"a": 7.043, "c": 17.171}, "sites": [["Ga", "1a", 0, 0, 0], ["Ga", "1a", 0, 0, 0.2554], ["Ga", "1b", "1/3", "2/3", 0.3374], ["Ga", "1c", "2/3", "1/3", 0.6774], ["Cr", "1a", 0, 0, 0.625], ["Cr", "1b", "1/3", "2/3", 0.9469], ["Cr", "1c", "2/3", "1/3", 0.2987], ["Cr", "3d", 0.1765, 0.8235, 0.7993], ["Cr", "3d", 0.5021, 0.4979, 0.1258], ["Cr", "3d", 0.8375, 0.1625, 0.4677], ["S", "1a", 0, 0, 0.3873], ["S", "1a", 0, 0, 0.8702], ["S", "1b", "1/3", "2/3", 0.2029], ["S", "1b", "1/3", "2/3", 0.7217], ["S", "1c", "2/3", "1/3", 0.0543], ["S", "1c", "2/3", "1/3", 0.5393], ["S", "3d", 0.1554, 0.8446, 0.5426], ["S", "3d", 0.1792, 0.8208, 0.0463], ["S", "3d", 0.4939, 0.5061, 0.8765], ["S", "3d", 0.5102, 0.4898, 0.3822], ["S", "3d", 0.8217, 0.1783, 0.2096], ["S", "3d", 0.8456, 0.1544, 0.7164]], "relaxed_in": "r²SCAN", "starting_structure": "a calculated one from the Materials Project"}, "values": {"log_moment_slope_with_log_volume": 0.41, "hydrostatic_bulk_modulus_GPa": 76.0}, "ground_state": {"method": "r²SCAN", "program": "dft", "energy_above_hull_meV_per_atom": 5, "magnetic_order": "ferrimagnetic", "kind_of_order_is_decided_in_this_method": false}, "notes_on_the_results": {"notes": ["With 2% less and more volume (steps of 0.02 in ln V), and the shape and atoms relaxed, in the same magnetic order, the pressure changes by +1.58 and −1.45 GPa, which is a bulk modulus of 76.0 GPa. Each 1% of volume changes a by 0.32% and c by 0.36%.", "The integral of the spin density's size, which is 0.99 μB per atom, changes by −0.83% when squeezed and by +0.83% when stretched, so d ln m/d ln V is 0.41. The net moment doesn't change.", "The remaining notes are on the crystal's structure and ground state.", "The magnetic order is undecided, since the lowest states are too close to rank with confidence.", "The ground state's bands, in r²SCAN, touch or overlap only slightly, and that functional can close a real gap."]}, "run_times": {"this_property": ["r²SCAN relaxation in a fixed cell, 5 runs (40 atoms, 144 k-points, spin-polarised): from 2.4 min (4 steps) to 5.4 min (6 steps) on 16 vCPUs (Intel Xeon), summing to 16 min."]}}